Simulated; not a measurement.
{"formula": "Zr3Ru4Al", "space_group": "Pmmm", "property": "plasma frequency and Fermi velocity", "method": {"name": "r²SCAN", "program": "The DFT code and BoltzTraP2 26.3.1", "known_error": "In our tests on 28 metals, its plasma frequencies missed the measured ones by 13% in the median and were mostly too high, most of all in the magnets Fe and FeSn, at 1.7 and 2.6 times the measured."}, "notes": ["BoltzTraP2 interpolated the bands from 276 irreducible k-points. The sums over the Fermi surface are at 300 K, without spin–orbit coupling. The plasma frequency is Drude's, unscreened. All electrons are taken to have one mean free path λ, which isn't calculated. Correlations that make electrons heavier are left out."], "structure": {"cell": {"a": 3.233, "b": 4.486, "c": 9.017}, "sites": [["Zr", "1a", 0, 0, 0], ["Zr", "2r", 0, 0.5, 0.2635], ["Ru", "1f", 0.5, 0.5, 0], ["Ru", "1h", 0.5, 0.5, 0.5], ["Ru", "2s", 0.5, 0, 0.2564], ["Al", "1c", 0, 0, 0.5]], "relaxed_in": "r²SCAN", "starting_structure": "a calculated one from the Alexandria database"}, "values": {"plasma_frequency_eV": 4.39, "rms_fermi_velocity_1e5_m_per_s": 6.69, "resistivity_times_mean_free_path_1e-16_ohm_m2": 17.9, "lowest_plasma_frequency_eV": 3.53, "highest_plasma_frequency_eV": 5.24, "resistivity_times_mean_free_path_along_best_axis_1e-16_ohm_m2": 13.5, "resistivity_times_mean_free_path_along_worst_axis_1e-16_ohm_m2": 25.9}, "ground_state": {"method": "r²SCAN", "program": "dft", "energy_above_hull_meV_per_atom": 16, "magnetic_order": "none"}, "notes_on_the_results": {"notes": ["The plasma frequency is 5.24 eV along a, 4.24 along b and 3.53 along c, with a root mean square of 4.39. On their own k-mesh, these sums have 0.27 states per eV and atom at the Fermi level.", "The resistivity times λ is 13.5 × 10⁻¹⁶ Ω m² along a, 18.2 along b and 25.9 along c, with a harmonic mean of 17.9.", "The remaining notes are on the crystal's structure and ground state.", "The crystal lies 16 meV per atom above another structure of this formula, one built by analogy with a form of Zr₃Ru₄In, in space group R-3m."]}, "run_times": {"this_property": ["r²SCAN single point with band energies (8 atoms, 324 k-points, bands at 112 k-points): 22 s on 4 vCPUs (AMD EPYC).", "r²SCAN single point with band energies, 2 runs (8 atoms, 324 k-points): 6 s (bands at 276 k-points) and 10 s (bands at 320 k-points) on 16 vCPUs (AMD EPYC).", "BoltzTraP2, band interpolation and Boltzmann transport, 2 runs (8 atoms, 7 bands): 7 s (112 irreducible k-points) and 7 s (276 irreducible k-points) on 4 vCPUs (AMD EPYC).", "Together these used 6.7 vCPU-minutes."]}}